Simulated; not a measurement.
{"formula": "Mg2AuAl", "space_group": "P6_3/mmc", "property": "surface energy and work function", "of": {"face": "(1 0 -1 0)", "terminations": ["2 Al, with Mg2Au at 1.29 Å beneath it as cut", "Mg2Au, with Mg2Au at 1.29 Å beneath it as cut"]}, "method": {"name": "r²SCAN on a slab", "program": "dft", "known_error": "In our r²SCAN tests, work functions were 0.2 eV too low on average and up to 0.7 (37 faces of 16 crystals), and five elements' mean surface energies within 21% of measurement; compounds' are untested."}, "notes": ["The surface stress is rough: in our test on one face of a metal, it went from 0.8 to 1.9 N/m with the mesh and the thickness.", "The cut breaks 15.7 Mg–Al (2.96 Å), 10.5 Mg–Au (2.96 Å), 7.8 Au–Al (2.59 Å) and 5.2 Mg–Mg (2.94 Å) bonds per nm², for the two new faces together.", "The slab's two sides differ, so its energy and stress are their means, and any pair of numbers is in the order of the terminations.", "The slab is bare and stoichiometric. A learned potential (PET-OMat) chose its cut and starting positions, from which r²SCAN relaxed it, with its middle held. A reconstruction may have been missed, and no other thickness was tried.", "The values leave out spin–orbit coupling."], "structure": {"cell": {"a": 4.483, "c": 8.525}, "sites": [["Mg", "4f", "1/3", "2/3", 0.5813], ["Au", "2c", "1/3", "2/3", 0.25], ["Al", "2b", 0, 0, 0.25]], "relaxed_in": "r²SCAN", "starting_structure": "a calculated one from the Alexandria database", "slab": {"atoms": 48, "thickness_A": 11.6, "surface_cell": {"a": 8.53, "b": 8.97, "gamma": 90.0}}}, "values": {"mean_surface_energy_J_per_m2": 1.19, "work_function_eV": [4.16, 3.71], "mean_tensile_surface_stress_averaged_over_directions_N_per_m": 0.9, "outer_atoms_move_out_from_slab_middle_A": [{"Al": -0.14}, {"Mg": -0.01, "Au": -0.27}]}, "ground_state": {"method": "r²SCAN", "program": "dft", "energy_above_hull_meV_per_atom": 8, "magnetic_order": "none"}, "notes_on_the_results": {"notes": ["Relaxing forms new Al–Al bonds of 2.82 Å, and doubles the face's cell.", "Another cut of this face gives 1.09 J/m²."]}, "run_times": {"this_property": ["The learned potential PET-OMat, first guess at the structure, which DFT may not use (8 atoms): 9 s on 4 vCPUs (AMD EPYC).", "The learned potential PET-OMat, screening and relaxations of candidate slabs, 3 runs (at most 112 atoms): from 40 s (1 face) to 3.9 min (13 faces) on 16 vCPUs, summing to 6.1 min.", "r²SCAN relaxation in a fixed cell, 4 runs (cell with vacuum): from 8 s (16 atoms, 81 k-points, 5 steps) to 56 s (48 atoms, 25 k-points, 6 steps) on 16 vCPUs (AMD EPYC), summing to 1.9 min.", "r²SCAN single point, 5 runs: from 6 s (16 atoms, 169 k-points, cell with vacuum) to 43 s (48 atoms, 49 k-points, cell with vacuum) on 16 vCPUs (AMD EPYC), summing to 2.1 min.", "r²SCAN single point, 3 runs (8 atoms): from 18 s (1,352 k-points) to 59 s (1,547 k-points) on 4 vCPUs (AMD EPYC), summing to 2.2 min.", "Together these used 2.8 vCPU-hours.", "These runs were for 4 cuts of its faces together."]}}